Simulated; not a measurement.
{"formula": "VP2O7", "space_group": "Fdd2", "property": "magnetic ground state among collinear orders", "method": {"name": "r²SCAN+U (U = 1 eV on V)", "program": "dft", "known_error": "On oxides and halides with a U in our tests, it told rightly whether a magnet has a net moment or is an antiferromagnet in 158 of 184, missed measured ordered moments by 0.3 μB on average, and gave an order to 10 of 11 that really have none. Its competing phases and elements may have used one too. Put on one zero, their energies agreed within 0.13 meV per atom in nine of ten, but about one magnetic run in fifty ended in another state."}, "notes": ["The moments are spins alone, and a site's is that within a sphere whose radius is about 0.4 of its atom's shortest bond.", "A label such as O1 counts that element's sites, in the structure's order.", "A U can give moments to a compound with one d electron that really has none, as it does the metal SrVO₃, and VO₂, whose ions really pair."], "caution": "Some of these results are doubtful; see the notes after them.", "structure": {"cell": {"a": 15.522, "b": 15.589, "c": 4.246}, "sites": [["V", "8a", 0, 0, 0], ["P", "16b", 0.0448, 0.2055, 0.2258], ["O", "8a", 0, 0, 0.6271], ["O", "16b", 0.029, 0.1222, 0.07], ["O", "16b", 0.0292, 0.2816, 0.9807], ["O", "16b", 0.1201, 0.4721, 0.6254]], "relaxed_in": "r²SCAN+U (U = 1 eV on V)", "starting_structure": "a calculated one from the Open Quantum Materials Database"}, "values": {"magnetic_order": "antiferromagnetic", "kind_of_order_is_decided_in_this_method": true, "net_moment_μB_per_formula_unit": 0.0, "site_moments_μB": {"V": [0.72, -0.72], "O1": [0.13, -0.13]}, "list_of_orders": [{"order": "the ground state's order (spins opposed in none of the V–V pairs at 4.25 Å and all at 5.60 Å)", "energy_meV_per_magnetic_atom": -0.6}, {"order": "spins opposed in all of the V–V pairs at 4.25 Å and 3/4 at 5.60 Å", "energy_meV_per_magnetic_atom": -0.3}, {"order": "spins opposed in none of the V–V pairs at 4.25 Å and half at 5.60 Å", "energy_meV_per_magnetic_atom": -0.3}, {"order": "spins opposed in all of the V–V pairs at 4.25 Å and 1/4 at 5.60 Å", "energy_meV_per_magnetic_atom": 0.0}, {"order": "parallel spins", "energy_meV_per_magnetic_atom": 0}]}, "ground_state": {"method": "r²SCAN+U", "program": "dft", "energy_above_hull_meV_per_atom": 28}, "notes_on_the_results": {"notes": ["By their coarse meshes of k-points, the list's energies can be several meV off.", "The lowest orders that were compared lie within 1 meV per magnetic atom of each other, so in this method the crystal would order only below about 10 K, if at all, unless other pairs of spins couple more strongly.", "The crystal lies 28 meV per atom above another structure of this formula, one from Alexandria in space group P-1.", "Spins are parallel out to 4.25 Å, and opposed in all of the V–V pairs at 5.60 Å and in all at 6.36 Å. The spins form alternating (010) layers, 3.9 Å apart.", "This is the lowest state found from six collinear starts. The list's distances and energies, per V, are from rougher runs with fewer k-points, on the structure relaxed from parallel spins. With the full k-points, and relaxed only where that promised a gain, this state lies 0.6 meV per V below parallel spins. Relaxing this order promised next to no gain, so its structure is the one to which the parallel start relaxed. The list leaves out the state without moments, which lies at +910.", "The electrons with a U may settle in several states, and this is the lowest that a search found in this cell."]}}